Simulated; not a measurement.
{"formula": "Nb4CoSi", "space_group": "P4/mcc", "property": "phonon-limited electrical resistivity", "method": {"name": "Harmonic phonons and their coupling to the electrons by linear response in r²SCAN, without spin–orbit coupling, and then the Boltzmann equation, whose result our own script scales to the converged plasma energy", "program": "dft", "known_error": "In our tests it gave 0.35 to 1.6 times the measured resistivities of 37 compounds, and typically 0.85 times."}, "notes": ["The mesh of phonons stands for a supercell 12 Å wide. The electrons' smearing of 0.4 eV, with which the phonons were calculated, can hide a weak charge-density wave. For the sums over the Fermi surface, the phonons and their coupling were interpolated onto a much denser mesh.", "The resistivity that is given without an axis is the inverse of the conductivity's mean over directions, the mean free path is a mean too, and the plasma energy a root mean square.", "Spin fluctuations are left out, and if they are strong here they would add to the resistivity.", "In our tests on 20 superconductors, λ in r²SCAN was typically 1.5 times the value inferred from experiment.", "The remaining notes are on the crystal's structure and ground state.", "r²SCAN puts the magnetic metals Cr, Fe and Co too low in energy beside many of their compounds, so one that has been made can seem unstable, most of all where that element is among its competing phases."], "caution": "Some of these results are doubtful; see the notes after them.", "values": {"resistivity_300K_microohm_cm": 100, "resistivity_by_axis_300K_microohm_cm": {"a": 120, "c": 80}, "resistivity_rise_300K_percent_per_K": 0.37, "resistivity_77K_microohm_cm": 14, "resistivity_of_8nm_wire_along_best_of_three_axes_300K_microohm_cm": 92, "current_weighted_mean_free_path_300K_nm": 1.8, "drude_lifetime_300K_fs": 6.3, "electronic_thermal_conductivity_by_wiedemann_franz_300K_W_per_m_K": 7.1, "plasma_energy_eV": 2.7, "plasma_energy_by_axis_eV": {"a": 2.5, "c": 3.1}, "root_mean_square_fermi_speed_1e6_m_per_s": 0.22, "states_of_both_spins_at_fermi_level_per_eV_per_atom": 0.94, "electron_phonon_coupling_lambda": 0.73, "transport_electron_phonon_coupling": 0.74, "phonon_energy_below_which_half_of_the_transport_coupling_lies_meV": 18, "phonon_energy_below_which_half_of_the_resistivity_at_77K_lies_meV": 16}, "structure": {"cell": {"a": 6.184, "c": 4.999}, "sites": [["Nb", "8m", 0.1519, 0.3324, 0], ["Co", "2a", 0, 0, 0.25], ["Si", "2c", 0.5, 0.5, 0.25]], "relaxed_in": "r²SCAN", "starting_structure": "a calculated one from the Materials Project"}, "ground_state": {"method": "r²SCAN", "program": "dft", "energy_above_hull_meV_per_atom": 25, "magnetic_order": "none"}, "notes_on_the_results": {"notes": ["The density of states is averaged over much less than 0.1 eV, and a mean over that range differs from it.", "In μΩ cm, the resistivity is 1207 times the transport coupling, λ_tr, over the square of the plasma energy in eV, times 0.95 for how fully 300 K excites the phonons, and times 0.92 for the rest: the current favours the states that scatter least, and the bands change within kT of the Fermi level. The rise with temperature and the value at 77 K are by Ziman's formula, which at 77 K lay 10 to 80% above the full Boltzmann equation in our tests.", "The mean free path is so short that a real crystal's resistivity would begin to saturate, below the value given. The wire is a square one along c, the best of three directions at right angles, whose walls scatter every electron diffusely. Wires in other directions may differ: in our two tests on cubic metals, they gave up to 7% more in NiAl, and about twice as much in ReO₃.", "The mean free path isn't scaled to the converged plasma energy, and its convergence with the mesh for the Fermi surface wasn't checked. With an eighth of the points on the mesh for the Fermi surface, the resistivity comes out within 1%, and the wire's differs by under 1%. The density of states on the mesh for the Fermi surface is 4% above the converged one, so λ is probably about as much too high. The figure that is given for the states at the Fermi level is the converged one, and not the mesh's. The phonons' own mesh wasn't refined. At q = (0.5, 0, 0) and q = (0.5, 0, 0.5) in the reciprocal axes of the cell that is given, where a distortion would double the primitive cell, the phonons are merely interpolated, so an instability there could be missed."]}, "run_times": {"this_property": ["r²SCAN single point, 2 runs (12 atoms): 8 s (48 k-points) and 16 s (448 k-points) on 4 vCPUs (AMD EPYC).", "r²SCAN relaxation (12 atoms, 180 k-points, 3 steps): 8 s on 16 vCPUs (AMD EPYC).", "r²SCAN DFPT electron–phonon coupling with its ground state, Boltzmann resistivity and Eliashberg equations (12 atoms, 216 k-points, 8-point q-mesh, 4,096-point fine k- and q-mesh): 41 min on 60 vCPUs (Intel Xeon).", "Together these used 41 vCPU-hours."]}}